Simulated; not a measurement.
{"formula": "YAuGe", "space_group": "P-62m", "property": "Bader charges", "method": {"name": "r²SCAN, with Bader's analysis of the density", "program": "our DFT code", "known_error": "In our tests on over 100 crystals, our DFT code's and VASP's mean charges of an element differed by 0.01 e in the median, and by about 0.3 e at most, in perchlorates, where our DFT code's match a calculation with all the electrons."}, "notes": ["Sites are numbered by element in the order of the structure's list, and are given only where an element's atoms differ by 0.05 e or more.", "A Bader charge is not an oxidation state: in a salt it's usually smaller, and in an alloy it also counts how the atoms share the space.", "Our own script averages the atoms' charges, and gives any maximum of the density on a bond between two like atoms of a non-metal or metalloid to those atoms.", "Electrons between the atoms, as in an electride, count as an atom's unless the density has a maximum there.", "The values leave out spin–orbit coupling."], "caution": "The crystal's structure or ground state is in some doubt; see the notes after the results.", "values": {"mean_charges_e": {"Y": 1.72, "Au": -0.93, "Ge": -0.79}, "charges_of_unlike_sites_e": {"Ge1": -0.45, "Ge2": -0.96}, "mean_basin_volumes_Å3": {"Y": 15.3, "Au": 24.5, "Ge": 21.4}}, "structure": {"cell": {"a": 7.144, "c": 4.156}, "sites": [["Y", "3f", 0.4094, 0, 0], ["Au", "3g", 0.7356, 0, 0.5], ["Ge", "1a", 0, 0, 0], ["Ge", "2d", "1/3", "2/3", 0.5]], "relaxed_in": "r²SCAN", "starting_structure": "a calculated one from the Open Quantum Materials Database"}, "ground_state": {"method": "r²SCAN", "program": "our DFT code", "energy_above_hull_meV_per_atom": 35, "magnetic_order": "none"}, "notes_on_the_results": {"notes": ["The remaining notes are on the crystal's structure and ground state.", "The crystal lies 35 meV per atom above another structure of this formula, a measured one (COD 1510171) in space group P6_3mc."]}, "run_times": {"this_property": ["Our DFT code, r²SCAN single point with Bader charges (9 atoms, 588 k-points): 30 s on 4 vCPUs (AMD EPYC)."]}}